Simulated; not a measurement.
{"formula": "Mo2Ni9Zn", "space_group": "P4/mmm", "property": "electric field gradients and quadrupole couplings", "method": {"name": "r²SCAN", "program": "our DFT code", "known_error": "In our tests on 74 crystals, none a known magnet or with a U, 83 quadrupole couplings lay typically 10% from the measured ones, but small ones can be far off, and in four salts with nearly degenerate d orbitals Fe's Mössbauer splittings were mostly 1.6 to 3 times too large."}, "notes": ["The gradients are for atoms at rest. Vzz is the tensor's principal value of largest size. A coupling is the size of eQVzz/h, for the isotope's tabulated quadrupole moment Q (Stone, IAEA, INDC(NDS)-0833, 2021). A site's number counts its element's sites in the structure's order.", "The gradient at Ni1, Ni2, Ni3 and Ni4 is less sure than the known error says. In our repeats of gradients over 0.3 × 10²¹ V/m² that passed our other checks, our DFT code's and VASP's sizes differed by over a quarter at 17 of 48 sites of Ni and 12 of 44 of Ir, against 4% of all others.", "The gradients are those of the magnetic state, whose order, uneven filling of the orbitals or slight distortion can give a site a gradient or an asymmetry that the structure's symmetry forbids. Where it makes a site's atoms differ, the largest is given. An NQR line leaves out the hyperfine field of that order, which would split it."], "caution": "Some of these results are doubtful; see the notes after them.", "structure": {"cell": {"a": 3.573, "c": 10.723}, "sites": [["Mo", "2g", 0, 0, 0.3266], ["Ni", "1c", 0.5, 0.5, 0], ["Ni", "2e", 0, 0.5, 0.5], ["Ni", "2h", 0.5, 0.5, 0.3326], ["Ni", "4i", 0, 0.5, 0.1655], ["Zn", "1a", 0, 0, 0]], "relaxed_in": "r²SCAN", "starting_structure": "a calculated one from the Alexandria database"}, "values": {"sites": {"Mo": {"Vzz_1e21_V_per_m2": 2.27, "asymmetry": 0.0, "isotope": "95Mo", "quadrupole_coupling_size_MHz": 1.21, "highest_NQR_line_MHz": 0.362}, "Ni1": {"Vzz_1e21_V_per_m2": -1.91, "asymmetry": 0.0, "isotope": "61Ni", "quadrupole_coupling_size_MHz": 7.49, "highest_NQR_line_MHz": 3.75}, "Ni2": {"Vzz_1e21_V_per_m2": -1.35, "asymmetry": 0.37, "isotope": "61Ni", "quadrupole_coupling_size_MHz": 5.29, "highest_NQR_line_MHz": 2.7}, "Ni3": {"Vzz_1e21_V_per_m2": -2.05, "asymmetry": 0.0, "isotope": "61Ni", "quadrupole_coupling_size_MHz": 8.04, "highest_NQR_line_MHz": 4.02}, "Ni4": {"Vzz_1e21_V_per_m2": -2.66, "asymmetry": 0.46, "isotope": "61Ni", "quadrupole_coupling_size_MHz": 10.4, "highest_NQR_line_MHz": 5.39}, "Zn": {"Vzz_1e21_V_per_m2": 0.62, "asymmetry": 0.0, "Vzz_axis": "along c", "isotope": "67Zn", "quadrupole_coupling_size_MHz": 1.83, "highest_NQR_line_MHz": 0.548}}}, "ground_state": {"method": "r²SCAN", "program": "our DFT code", "energy_above_hull_meV_per_atom": 68, "magnetic_order": "ferromagnetic", "kind_of_order_is_decided_in_this_method": false}, "notes_on_the_results": {"notes": ["At Mo, Ni1, Ni2, Ni3 and Ni4, a coarser mesh of k-points may change the gradient by up to a quarter, or by 0.04 × 10²¹ V/m² where it is small.", "The remaining notes are on the crystal's structure and ground state.", "The magnetic order is undecided, since the lowest states are too close to rank with confidence. DFT often gives a metal weak moments that the real one lacks, so this one's may not be real."]}, "run_times": {"this_property": ["Our DFT code, r²SCAN single point with electric field gradients, 2 runs (12 atoms, spin-polarised): 76 s (1,296 k-points) and 76 s (600 k-points) on 16 vCPUs."]}}